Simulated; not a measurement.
{"formula": "Ba3SnO4", "space_group": "Pmn2_1", "property": "spin–orbit splittings at the band edges", "method": {"name": "r²SCAN with spin–orbit coupling", "program": "dft", "known_error": "In our tests on 11 semiconductors with no atom heavier than tellurium, r²SCAN's split-off energies were typically 5% under the measured ones (in Carrier and Wei, arXiv:cond-mat/0403409), while its gaps are usually too narrow, and its spin splittings have had only one test against measurement (Sakano et al., arXiv:1205.3005)."}, "notes": ["The bands, and so the gap, were made self-consistent with spin–orbit coupling, with no atom moved.", "Coordinates of k are in the reciprocal axes of the conventional cell.", "The remaining notes are on the crystal's structure and ground state.", "The gap in r²SCAN is typically 20 to 30% too narrow, by our tests."], "caution": "The crystal's structure or ground state is in some doubt; see the notes after the results.", "structure": {"cell": {"a": 10.451, "b": 5.561, "c": 5.574}, "sites": [["Ba", "2a", 0, 0.2431, 0], ["Ba", "4b", 0.2506, 0.7486, 0.0081], ["Sn", "2a", 0, 0.7514, 0.5087], ["O", "2a", 0, 0.1163, 0.4806], ["O", "2a", 0, 0.7357, 0.8742], ["O", "4b", 0.2491, 0.2394, 0.022]], "relaxed_in": "r²SCAN", "starting_structure": "a calculated one from the Alexandria database"}, "values": {"r²SCAN_gap_without_the_coupling_eV": 2.3, "r²SCAN_gap_with_the_coupling_eV": 2.31, "valence_top_at": "zone-boundary point k = (0.5, 0.5, 0.5)", "conduction_bottom_at": "Γ", "valence_spin_splitting_meV": 0, "valence_spin_splitting_coefficient_α_eV_Å": 0.09, "conduction_spin_splitting_meV": 0, "conduction_spin_splitting_coefficient_α_eV_Å": "under 0.05"}, "ground_state": {"method": "r²SCAN", "program": "dft", "energy_above_hull_meV_per_atom": 74, "magnetic_order": "none"}, "notes_on_the_results": {"notes": ["Without the coupling, neither edge is a threefold level that lies clear of the other bands, so no split-off energy is given.", "Spins at the valence edge: the band's two branches lie within 1 meV of each other. Near the zone-boundary point k = (0.5, 0.5, 0.5) they part by 2αk, with a linear coefficient α of 0.09 eV Å along [0 0 1] and next to nothing across it. The two branches carry next to no spin.", "Spins at the conduction edge: the band's two branches lie within 1 meV of each other. Near Γ they have no splitting that is linear in k, or one with a coefficient under 0.05 eV Å. The fit gives about 0.018, which is too small to be resolved here.", "The remaining notes are on the crystal's structure and ground state.", "The crystal's relaxation moved far from the starting structure."]}, "run_times": {"this_property": ["r²SCAN+SOC single point with band energies (16 atoms, 36 k-points, with a search for the band edges over many further k-points): 95 s on 16 vCPUs (AMD EPYC)."]}}